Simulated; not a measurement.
{"formula": "CsCeCdSe3", "space_group": "Cmcm", "property": "relaxed structure and ground state", "method": {"name": "vdW-DF-cx", "program": "VASP 6.6.1", "in_general": "The crystal is relaxed with density functional theory in VASP, a plane-wave PAW code, using vdW-DF-cx, a nonlocal van der Waals functional, with spin. DFT starts from a learned potential's guess (PET-MAD or PET-OMat) where that lies near the starting structure, and from the starting structure too where the guess goes far. A few collinear magnetic orders are tried wherever a moment survives, and the relaxation keeps the starting symmetry unless such an order lowers it. All this is at 0 K, for perfectly ordered crystals, without zero-point energy, spin–orbit coupling or a Hubbard U. VASP gives the energies, forces and stresses, and our own optimiser moves the atoms and the cell, with the stress corrected for the finite cutoff.", "caveats": ["A partly filled f shell can have several states, which VASP didn't search, so this one may not be the lowest. We haven't tested this functional against measurements on such crystals."]}, "notes": ["Ce's 4f electrons are in the valence. Functionals often place such levels poorly, and we haven't tested vdW-DF-cx on them.", "A partly filled f shell can have several states, which VASP didn't search, so this one may not be the lowest. We haven't tested this functional against measurements on such crystals."], "caution": "Some of these results are doubtful; see the notes after them.", "structure": {"cell": {"a": 4.362, "b": 15.678, "c": 11.278}, "sites": [["Cs", "4c", 0, 0.2554, 0.25], ["Ce", "4a", 0, 0, 0], ["Cd", "4c", 0, 0.5385, 0.25], ["Se", "4c", 0, 0.9366, 0.25], ["Se", "8f", 0, 0.3758, 0.5513]], "relaxed_in": "vdW-DF-cx", "starting_structure": "a measured one from the Crystallography Open Database", "before_relaxation": {"space_group": "Cmcm", "cell": {"a": 4.388, "b": 15.758, "c": 11.424}, "sites": [["Cs", "4c", 0, 0.2578, 0.25], ["Ce", "4a", 0, 0, 0], ["Cd", "4c", 0, 0.5401, 0.25], ["Se", "4c", 0, 0.9396, 0.25], ["Se", "8f", 0, 0.3764, 0.5535]]}}, "values": {"volume_Å3_per_atom": 32.14, "density_g_per_cm3": 5.36, "formation_energy_eV_per_atom": -1.32, "band_gap_eV": 0.11, "least_direct_gap_eV": 0.11, "magnetic_order": "ferromagnetic", "net_spin_moment_μB_per_formula_unit": 1.0, "largest_atomic_spin_moment_μB": 0.98}, "measured": ["Measured at 153 K: a = 4.388 Å, b = 15.758 Å and c = 11.424 Å (Mitchell et al., Inorganic Chemistry, 2003; COD 4313789). The relaxed volume is 2.4% smaller. In the measured cell, the relaxed fractional coordinates put every atom within 0.05 Å of its measured place."], "notes_on_the_results": {"notes": ["Relaxed CsCeCdSe₃: space group Cmcm, 12 atoms in the primitive cell, 32.14 Å³ per atom, 5.36 g/cm³", "Neighbours: Cs has 8 Se (2 at 3.58, 4 at 3.74 and 2 at 3.89 Å). Ce has 6 Se (4 at 2.98 and 2 at 2.99 Å) [CeSe₆ octahedron, angles 86 to 94°]. Cd has 4 Se (2 at 2.61 and 2 at 2.70 Å) [CdSe₄ tetrahedron, angles 108 to 118°]. Se1 has 2 Cd at 2.70 Å (108° apart), 2 Ce at 2.99 Å and 2 Cs at 3.58 Å. Se2 has 1 Cd at 2.61 Å, 2 Ce at 2.98 Å and 3 Cs (2 at 3.74 and 1 at 3.89 Å). The shortest Ce–Cd distance is 3.62 Å.", "Formation energy: −1.320 eV per atom, from bcc Cs (space group Im-3m), fcc Ce (space group Fm-3m), hcp Cd (space group P6_3/mmc) and trigonal Se (space group P3_121).", "Magnetism: undecided, since the lowest states are too close to rank with confidence. One has opposed spins and no net moment, and the results here are for another, which is ferromagnetic, with a net moment of 1.00 μB per formula unit (μ₀M = 0.060 T). The pairs that Se bridges at over 140° are Ce–Se–Ce at 5.64 Å (141°). The moments within atomic spheres, whose radii are about 0.4 of each atom's shortest bond and so grow with it, are Ce 0.98 μB.", "This is the lowest state found from ten collinear starts. On the structure relaxed from parallel spins, rougher runs with fewer k-points give the states these energies in meV per Ce, by the share of Ce–Ce pairs that are opposed: parallel, 0; none at 4.36 Å, none at 5.64 Å and all at 8.14 Å, 0.0; none at 4.36 Å, half at 5.64 Å and none at 8.14 Å, +0.3; none at 4.36 Å, half at 5.64 Å and all at 8.14 Å, +0.3; none at 4.36 Å, all at 5.64 Å and all at 8.14 Å, +0.4. The list leaves out further states, from +0.5 up.", "Band gap (vdW-DF-cx): 0.11 eV, direct, at the zone-boundary point k = (0.5, 0.5, 0). Both edges belong to the majority spin. Here k is in the reciprocal axes of the conventional cell."]}, "run_times": {"this_calculation": ["VASP, vdW-DF-cx single point, 11 runs (12 atoms): from 73 s (24 k-points, light settings) to 9.8 min (80 k-points, spin-polarised) on 16 vCPUs, summing to 46 min.", "VASP, vdW-DF-cx single point, 8 runs (24 atoms, spin-polarised): from 2.2 min (15 k-points, light settings) to 10 min (40 k-points) on 32 vCPUs, summing to 38 min.", "The learned potential PET-OMat, finite-difference Hessian to precondition DFT's relaxation (12 atoms): 8 s on 4 vCPUs (Intel Xeon).", "VASP, vdW-DF-cx relaxation (12 atoms, 24 k-points, spin-polarised, 3 steps): 7.7 min on 16 vCPUs (AMD EPYC).", "VASP, vdW-DF-cx single point with band energies (12 atoms, 80 k-points, bands at 100 k-points, spin-polarised): 18 min on 16 vCPUs (AMD EPYC).", "Together these used 39 vCPU-hours."]}}